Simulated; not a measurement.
{"formula": "Y5Ni2Al", "space_group": "I4/mcm", "property": "plasma frequency and Fermi velocity", "method": {"name": "r²SCAN", "program": "The DFT code and BoltzTraP2 26.3.1", "known_error": "In our tests on 28 metals, its plasma frequencies missed the measured ones by 13% in the median and were mostly too high, most of all in the magnets Fe and FeSn, at 1.7 and 2.6 times the measured."}, "notes": ["BoltzTraP2 interpolated the bands from 905 irreducible k-points. The sums over the Fermi surface are at 300 K, without spin–orbit coupling. The plasma frequency is Drude's, unscreened. All electrons are taken to have one mean free path λ, which isn't calculated. Correlations that make electrons heavier are left out.", "These are the figures of the magnetic order that is given, and can change much with that order."], "caution": "The crystal's structure or ground state is in some doubt; see the notes after the results.", "values": {"plasma_frequency_eV": 2.14, "rms_fermi_velocity_1e5_m_per_s": 2.21, "resistivity_times_mean_free_path_1e-16_ohm_m2": 26.2, "lowest_plasma_frequency_eV": 2.12, "highest_plasma_frequency_eV": 2.17, "resistivity_times_mean_free_path_along_best_axis_1e-16_ohm_m2": 25.1, "resistivity_times_mean_free_path_along_worst_axis_1e-16_ohm_m2": 26.8, "spin_polarisation_of_current_percent": -9}, "structure": {"cell": {"a": 7.652, "c": 13.205}, "sites": [["Y", "4c", 0, 0, 0], ["Y", "16l", 0.1612, 0.6612, 0.138], ["Ni", "8h", 0.3757, 0.8757, 0], ["Al", "4a", 0, 0, 0.25]], "relaxed_in": "r²SCAN", "starting_structure": "a calculated one from the Alexandria database"}, "ground_state": {"method": "r²SCAN", "program": "dft", "energy_above_hull_meV_per_atom": 33, "magnetic_order": "ferromagnetic"}, "notes_on_the_results": {"notes": ["The plasma frequency is 2.12 eV in the ab plane and 2.17 along c, with a root mean square of 2.14.", "The resistivity times λ is 26.8 × 10⁻¹⁶ Ω m² in the ab plane and 25.1 along c, with a harmonic mean of 26.2.", "The mean plasma frequency is 1.44 eV for the majority spin and 1.58 eV for the minority spin, which add in squares. In these sums the two spins have 0.50 and 0.37 states per eV and atom, with root-mean-square velocities of 1.97 and 2.50 × 10⁵ m/s. With one relaxation time, the current's spin polarisation is 9%, in favour of the minority spin.", "The remaining notes are on the crystal's structure and ground state.", "DFT often gives a metal weak moments that the real one lacks, so this one's may not be real."]}, "run_times": {"this_property": ["r²SCAN single point with band energies, 10 runs (16 atoms, 245 k-points, spin-polarised): from 43 s (bands at 380 k-points) to 3.1 min (bands at 320 k-points) on 16 vCPUs, summing to 16 min.", "BoltzTraP2, band interpolation and Boltzmann transport, 5 runs (16 atoms, 21 bands): from 4 s (27 irreducible k-points) to 12 s (905 irreducible k-points) on 4 vCPUs (Intel Xeon), summing to 31 s.", "Together these used 4.3 vCPU-hours."]}}